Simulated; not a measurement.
{"material": "amorphous C₈₁H₁₉ at 2.206 g/cm³", "nominal_atomic_percent": {"C": 81.0, "H": 19.0}, "how_its_cells_were_made": "Learned potentials (NEPs) cooled 6 melts of about 116 atoms (starting temperature 4000 K) at 35 to 560 K/ps, at the stated density. Of several coolings of each, the amorphous one of lowest energy was annealed by the learned potential PET-MAD. The amorphous ones were 6 from NEP89. VASP, in r²SCAN+rVV10 without spin, then relaxed each glass's atoms at 0 K. Springs hindered gas molecules from forming while it was hot. The density is an input. So fast a quench leaves far more dangling bonds than a real film has, and the composition may really crystallise or unmix.", "cells": 6, "density": {"method": "It's an input.", "g_per_cm3": 2.21}, "pressure": {"method": "The static pressure at that density, in r²SCAN+rVV10 by our DFT code.", "known_error": "It was within 1.5 GPa of VASP's in 19 films. It depends on the quench, and isn't a prediction of a deposited film's stress.", "gpa": 7.3}, "thermal_conductivity": {"method": "Calculated by the harmonic theory of Allen and Feldman, in r²SCAN+rVV10 without spin, by our plane-wave PAW DFT code. That relaxed each cell's atoms again at its volume, to 0.003 eV/Å, and found its force constants by perturbation theory, at 500 eV and the k-point (¼, ¼, ¼). They were interpolated to 4×4×4 wavevectors. The long-ranged forces of the Born charges are left out in every cell, and the levels there are smeared by 0.05 eV. A mode's diffusivity sums its couplings to the others by the heat flux, and we gave that sum's delta function a Gaussian's standard deviation of 2.6 to 2.7 meV, which is four spacings of the lower half of the modes. The modes have Bose–Einstein statistics, and the structure is frozen at every temperature. Anharmonicity, the long free paths of sound waves, any electrons' heat and a film's interfaces are left out.", "known_error": "It failed its check, and can read far too low. For 17 films of silicon nitride, silicon and carbon at room temperature, it gave a median 0.7 of the measured value, and 0.4 to 1.0 for eight in ten. It told them apart no better than one constant does. Hydrogenated silicon came out at a third of the measured value, and a bulk diamond-like carbon at under a tenth. Three carbon films read 0.8 to 1.5 at room temperature, and 0.4 to 0.9 at 100 K.", "numerical_tests": "In tests on ten networks' cells, more k-points moved the value at 300 K by 1% or less, and the Born charges' forces by up to 3%. Twice the atoms raised silicon's by 11%. VASP's force constants, with our own sum, agreed within about 1% in one cell.", "cautions": ["Some of these results are doubtful; see the notes after them."], "at_300_k_w_per_m_k": 1.53, "its_standard_error_over_the_cells": 0.03, "by_cell_at_300_k_w_per_m_k": {"1": 1.43, "2": 1.55, "3": 1.54, "4": 1.51, "5": 1.66, "6": 1.49}, "thermal_diffusivity_at_300_k_mm2_per_s": 0.835, "by_temperature_w_per_m_k": {"100 K": 0.421, "150 K": 0.732, "200 K": 1.03, "250 K": 1.3, "300 K": 1.53, "400 K": 1.88, "500 K": 2.12, "600 K": 2.28}, "notes_on_the_results": {"cautions": ["In every cell, halving or doubling the Gaussian changes the value at 100 K by 10 to 20%.", "Cell 5: Its response to a field was very uneven, or off by over 10% by the program's estimate, so it was run again without the field."]}}, "minimum_thermal_conductivity": {"method": "Cahill and Pohl's formula, for comparison, with the speeds of sound from Voigt's averages of VASP's r²SCAN+rVV10 elastic constants. For those a learned potential proposed how the ions follow a strain.", "known_error": "For 17 films, the value at 300 K was a median 0.75 of the measured one, and 0.55 to 1.5 for eight in ten. It told them apart no better than one constant does.", "longitudinal_and_transverse_speeds_km_per_s": [11.4, 6.3], "at_300_k_w_per_m_k": 1.9, "at_high_temperature_w_per_m_k": 3.5}, "thermodynamics": {"method": "Our harmonic sums over the same r²SCAN+rVV10 modes of our DFT code, at constant volume.", "known_error": "They weren't checked against measurements. They leave out anharmonicity, expansion, the glass transition and the configurational entropy.", "heat_capacity_j_per_g_k": {"100 K": 0.154, "150 K": 0.309, "200 K": 0.481, "250 K": 0.658, "300 K": 0.83, "400 K": 1.14, "500 K": 1.4, "600 K": 1.6}, "vibrational_entropy_at_300_k_j_per_k_and_mole_of_atoms": 5.32, "zero_point_energy_mev_per_atom": 194.0}, "vibrations": {"method": "Our sums over the same harmonic r²SCAN+rVV10 modes and Allen–Feldman diffusivities of our DFT code, with the cells pooled. A participation ratio is 1 where all atoms share a mode's energy equally.", "known_error": "They weren't checked against measurements. In four cells of various glasses, VASP's wavenumbers agreed within about 5 cm⁻¹ (root mean square). So small a cell describes the lowest band poorly, and overstates a localised mode's participation ratio.", "columns": ["per cent of the modes", "their mean diffusivity in mm²/s", "per cent of the conductivity at 300 K", "their mean participation ratio at Γ"], "by_wavenumber_per_cm": {"0 to 200": [3.8, 1.526, 20.5, 0.38], "200 to 400": [10.5, 0.953, 30.5, 0.4], "400 to 600": [12.7, 0.834, 24.4, 0.45], "600 to 800": [14.8, 0.68, 15.6, 0.43], "800 to 1000": [12.0, 0.516, 5.9, 0.32], "1000 to 1200": [9.9, 0.398, 2.1, 0.29], "1200 to 1400": [14.7, 0.189, 0.8, 0.25], "1400 to 1600": [11.7, 0.088, 0.2, 0.16], "1600 to 1800": [3.4, 0.039, 0.0, 0.06], "2800 to 3000": [0.6, 0.001, 0.0, 0.01], "3000 to 3200": [3.8, 0.002, 0.0, 0.01], "3200 to 3400": [1.8, 0.001, 0.0, 0.01]}}, "run_times": ["r²SCAN+rVV10 relaxation, perturbation theory and Allen–Feldman sums in our DFT code, 6 runs (115 to 116 atoms): 268 to 427 s each on 16 vCPUs (AMD EPYC).", "r²SCAN+rVV10 relaxation, perturbation theory with a field and Allen–Feldman sums in our DFT code (116 atoms): 525 s on 16 vCPUs (AMD EPYC)."]}